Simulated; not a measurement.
{"formula": "SrCrF4", "space_group": "I4/mcm", "property": "lattice thermal conductivity", "of": {"temperature_K": 600}, "method": {"name": "the phonons' Boltzmann equation with three-phonon, four-phonon and isotope scattering but none by spins, and wave-like tunnelling between branches, on forces from r²SCAN+U", "program": "The DFT code, phono3py 4.13 and FourPhonon 1.3, with our own scripts for the force constants", "known_error": "In our test of r²SCAN near 300 K on 7 crystals with such strongly damped phonons, it was typically a factor of 1.4 from the measured value, and mostly too low. None of those was a metal or a magnet, or held hydrogen."}, "notes": ["The conductivity is a mean over directions, for the perfect lattice as it is at 0 K, whether or not that survives to this temperature.", "The force constants were fitted to the forces in 76 randomly displaced supercells, with Born charges found by perturbation theory with PBEsol+U, on the crystal as relaxed in that, with a U of 2.8 eV on Cr.", "The forces are those of the ferromagnetic state that was calculated, at 0 K. Heat that the spins carry is left out, and so is their scattering of phonons. That scattering would lower the lattice's part, above all where the spins are disordered. In our test at 300 K, MnF₂, MnO and MnTe, and NiO and Fe₂O₃ with a U, came out at 0.7 to 1.4 times their measured conductivities, but Cr₂O₃ at 3.4 times.", "The strongest bonds set the cubic forces' share, which says little of a loosely held atom.", "The carriers' medians are weighted by the heat that each mode carries, and that of the free path needn't be the product of the other two. These medians follow whichever modes still carry the heat, so more scattering can raise them.", "Branches are counted from the lowest at each wavevector.", "The phonons' mesh has 810 wavevectors, and a listed mode's share of the heat is that of all its equivalent wavevectors together. The modes nearest Γ also stand for the longer waves that the mesh misses, so their shares, and those of the lowest frequencies, depend on the mesh. The four-phonon rates are sampled at random, so the lifetime and share of a mode that is scattered mostly that way can be far off.", "Tunnelling between branches is in the conductivity, and is left out of the shares of the heat and of the medians.", "The heat capacity and the diffusivity too are the vibrations' alone.", "Wavevectors q are in the reciprocal axes of the conventional cell.", "The remaining notes are on the crystal's structure and ground state.", "In our tests on five chlorides and bromides, the gap in r²SCAN with a U was up to 1.5 eV too narrow. We have tested no fluoride, whose gap may be several eV too narrow.", "r²SCAN+U can choose the wrong magnetic order, or give one to a crystal that really has none.", "With a U, an order of the d orbitals can distort a crystal far more than it really does."], "caution": "Some of these results are doubtful; see the notes after them.", "values": {"conductivity_W_per_m_K": 1.9, "conductivity_by_axis_W_per_m_K": {"a": 1.9, "b": 1.9, "c": 2.1}, "isotopically_pure_conductivity_W_per_m_K": 1.9, "conductivity_in_100_nm_grains_W_per_m_K": 1.6, "conductivity_by_axis_within_one_100_nm_grain_W_per_m_K": {"a": 1.6, "b": 1.6, "c": 1.8}, "frequency_below_which_heat_is_carried_in_100_nm_grains_cm-1": {"50%": 58, "90%": 205}, "percent_of_heat_by_the_lowest_three_branches_in_100_nm_grains": 68, "lattice_thermal_diffusivity_mm2_per_s": 0.71, "isochoric_heat_capacity_MJ_per_m3_K": 2.72, "heat_carriers": {"median_free_path_nm": 14, "median_speed_km_per_s": 2.6, "median_lifetime_ps": 5.1, "percent_of_heat_capacity_that_carries_half_the_heat": 0.68}, "frequency_below_which_heat_is_carried_cm-1": {"50%": 49, "90%": 172}, "percent_of_heat_by_frequency_cm-1": {"0 to 25": 14, "25 to 50": 36, "50 to 75": 19, "75 to 100": 7, "100 to 125": 7, "125 to 150": 5, "150 to 175": 2, "175 to 200": 1, "200 to 225": 2, "225 to 250": 2, "over 250": 5}, "percent_of_heat_by_branch": {"1": 26, "2": 26, "3": 22, "4": 1, "5": 1, "6": 3, "7 to 36": 22}, "modes_that_carry_the_most_heat": [{"branch": 1, "at": "q = (1/9, 0, 1/5)", "equivalent_wavevectors": 8, "frequency_cm-1": 24, "speed_km_per_s": 2.6, "lifetime_ps": 30, "percent_of_heat": 4.9}, {"branch": 3, "at": "q = (1/9, 0, 0)", "equivalent_wavevectors": 4, "frequency_cm-1": 32, "speed_km_per_s": 4.8, "lifetime_ps": 13, "percent_of_heat": 4.3}, {"branch": 3, "at": "q = (1/9, 0, 1/5)", "equivalent_wavevectors": 8, "frequency_cm-1": 47, "speed_km_per_s": 5.0, "lifetime_ps": 6.3, "percent_of_heat": 3.8}, {"branch": 3, "at": "q = (0, 0, 1/5)", "equivalent_wavevectors": 2, "frequency_cm-1": 35, "speed_km_per_s": 5.6, "lifetime_ps": 14, "percent_of_heat": 3.0}, {"branch": 2, "at": "q = (1/9, 0, 0)", "equivalent_wavevectors": 4, "frequency_cm-1": 19, "speed_km_per_s": 2.9, "lifetime_ps": 23, "percent_of_heat": 2.7}, {"branch": 1, "at": "q = (1/9, 0, 0)", "equivalent_wavevectors": 4, "frequency_cm-1": 18, "speed_km_per_s": 2.7, "lifetime_ps": 24, "percent_of_heat": 2.6}, {"branch": 2, "at": "q = (1/9, 0, 1/5)", "equivalent_wavevectors": 8, "frequency_cm-1": 25, "speed_km_per_s": 2.9, "lifetime_ps": 13, "percent_of_heat": 2.6}, {"branch": 2, "at": "q = (1/9, 1/9, 1/5)", "equivalent_wavevectors": 8, "frequency_cm-1": 30, "speed_km_per_s": 2.6, "lifetime_ps": 16, "percent_of_heat": 2.4}], "heat_capacity_weighted_anharmonic_linewidth_percent_of_frequency": 7.7, "cubic_forces_at_classical_thermal_displacements_percent_of_harmonic": 29, "four_phonon_percent_of_heat_carrying_phonons_scattering": 23, "tunnelling_percent_of_conductivity": 22}, "structure": {"cell": {"a": 5.688, "c": 10.878}, "sites": [["Sr", "4a", 0, 0, 0.25], ["Cr", "4d", 0, 0.5, 0.5], ["F", "16l", 0.176, 0.676, 0.126]], "relaxed_in": "r²SCAN+U (U = 1 eV on Cr)", "starting_structure": "a calculated one from the Materials Project"}, "ground_state": {"method": "r²SCAN+U", "program": "dft", "energy_above_hull_meV_per_atom": 0, "magnetic_order": "ferromagnetic", "kind_of_order_is_decided_in_this_method": false}, "notes_on_the_results": {"notes": ["The conductivity would be 30% higher without four-phonon scattering, and unchanged in the relaxation-time approximation.", "Our own correction for the longest sound waves, which phono3py's mesh samples poorly, gives 11% of the conductivity.", "The grains' walls are taken to scatter every phonon. The conductivity in grains includes 0.42 W/(m K) of tunnelling, which was calculated again with the walls' scattering added to the modes' widths. The values by axis within one grain include tunnelling.", "Tunnelling isn't calculated again for the mean values without four-phonon scattering and with one isotope of each element, but is held at 0.42 W/(m K).", "By the fitted force constants, the lowest optical mode at Γ is 84 cm⁻¹, with 96% of its kinetic energy on F; and the lowest mode of the waves that double the cell, at the zone-boundary point q = (0, 0, 1), is 55 cm⁻¹, moving the atoms mostly perpendicular to c, with 64% of its kinetic energy on F and 36% on Sr. A mode can be low because its atoms are heavy, so these shares needn't show which atom is held most loosely.", "At 600 K its phonons are strongly damped. Heat then also shifts their frequencies, which is left out, and can change the value by a third or more.", "A separate calculation of its harmonic spectrum, by frozen waves, found no imaginary mode at its own wavevectors.", "The remaining notes are on the crystal's structure and ground state.", "The crystal's relaxation moved far from the starting structure.", "Learned potentials relaxed some other structures of this formula and put them higher, and DFT didn't calculate them, so one may still be lower.", "The lowest calculated mixture of competing phases rests on the fitted energy of Cr, with which that metal's compounds are usually off by 0.1 eV for each of its atoms, and seldom by over 0.3. Alloys and other metal-rich compounds of Cr are left out in r²SCAN+U, and one of them might lower the mixture.", "The magnetic order is undecided, since the lowest states are too close to rank with confidence.", "The gap depends on the order: in r²SCAN+U and on the same k-points, another state, with opposed spins and no net moment, has a gap that is 0.18 eV wider."]}, "run_times": {"this_property": ["Drawing of randomly displaced supercells: 2 s on 4 vCPUs (Intel Xeon).", "r²SCAN+U single point, 72 runs (spin-polarised): from 8 s (36 atoms, 12 k-points) to 35 s (60 atoms, 9 k-points) on 16 vCPUs, summing to 23 min.", "r²SCAN+U single point, 8 runs (36 atoms, spin-polarised): from 23 s (4 k-points) to 38 s (6 k-points) on 4 vCPUs (AMD EPYC), summing to 3.9 min.", "PBEsol+U single point, 5 runs (12 atoms, spin-polarised): from 8 s (75 k-points) to 14 s (245 k-points) on 4 vCPUs (AMD EPYC), summing to 47 s.", "PBEsol+U search for the lowest filling of the orbitals, 2 runs (12 atoms, 16 k-points, spin-polarised, light settings): 4 to 15 s each on 4 vCPUs (AMD EPYC).", "PBEsol+U relaxation (12 atoms, 75 k-points, spin-polarised, 5 steps): 14 s on 4 vCPUs (AMD EPYC).", "PBEsol+U single point with band energies, 2 runs (12 atoms, 245 k-points, spin-polarised): 16 s (bands at 8 k-points) and 24 s (bands at 40 k-points) on 4 vCPUs (AMD EPYC).", "PBEsol+U DFPT permittivity and Born charges with their ground state (12 atoms, 75 k-points, further k-points of its own for the field's response, spin-polarised): 18 s on 16 vCPUs (AMD EPYC).", "phono3py and FourPhonon, phonon Boltzmann transport with three-phonon scattering and randomly sampled four-phonon processes, after a fit of force constants to given forces (12 atoms, 810 three-phonon q-points): 4.3 min on 16 vCPUs (AMD EPYC).", "Together these used 7.6 vCPU-hours."]}}